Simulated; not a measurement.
{"material": "amorphous Be₀.₈Si₀.₂O₁.₂ on monolayer WS₂", "family": "amorphous insulators on monolayer channels", "design": {"channel": "WS2", "host": "Be", "guest": "Si", "share": 0.2, "nitrogen": 0}, "what": "one periodic stack of amorphous Be₀.₈Si₀.₂O₁.₂ and monolayer WS₂, with two interfaces", "formula": "Be56W12H8O88S24Si14", "method": "A stack is periodic, with one perfect trigonal prismatic sheet of 12 formula units between the two faces of a film of the insulator. The film was melted and quenched alone by the learned potential PET-MAD, with every mass set to 25 u, and four hydrogens on each face, which extra anions balance (two H₂O in an oxide). Restraints kept it within 21 Å, the anions apart, and each hydrogen on an anion near its face. That potential, with D3's dispersion, laid the sheet on the film and set the stack's height. Then r²SCAN+rVV10 relaxed its atoms for up to about eight steps at Γ, and r²SCAN at one other k-point lined up the sheet and the film's middle by the potentials at their atoms. The insulator's edges are medians over 6 cells of the glass alone, which PET-MAD quenched and r²SCAN relaxed. They are from PBE0 with 1/ε∞ of exact exchange, in one snapshot of PET-MAD's zero-point and 300 K vibrations. The sheet is cut from the 2H crystal, as r²SCAN+rVV10 relaxes that. Its edges are the free sheet's in HSE06, each moved as spin–orbit coupling moves r²SCAN's. The code is our DFT code, but for the crystal, the spin–orbit shifts and the glass's ε∞, which are VASP's.", "check_against_measurements": {"summary": "This method failed its check, against 20 barriers for holes by photoemission on MoS₂ and WS₂ of one or more layers. A change of insulator was 1.31 eV off (root mean square), where 0.5 was allowed and predicting no change gives 1.28. The values were 1.0 eV off, and the worst, one each of TiO₂ and ZnO, 2.5 eV. Three changes of channel on silica were 0.95 eV off, against 0.57. Six conduction edges by internal photoemission were from 0.4 eV too low to 1.4 eV too high. These figures are from before hydrogen was tethered to the anions in the melt. The channel's gap, which the barrier for electrons subtracts, is unchecked, as are the density, the permittivity and the bonds.", "properties": {}}, "caveats": ["The barriers rest on the dipoles of the film's faces, which the potential and the assumed amount of hydrogen set, and the standard errors leave that out. The potential feels no long-range field, and nothing keeps a film unpolarised. So a stack's barriers are for the film's middle, between faces whose own can differ by 2 eV. An insulator that is grown on a sheet may meet it quite differently, and its screening of the sheet's gap isn't included.", "A stack has a gap if r²SCAN gives it over 0.3 eV at its one k-point. The others are averaged in, and the mean is unsound if they are the majority.", "By our own rule, a cell is partly crystallised if its cations' strongest Bragg peak is over half a perfect crystal's. Glassy ones have 0.15 to 0.4 of it, and some lie between.", "The hybrid's gaps of these glasses can miss those of real films by about 2 eV either way. Silica's is 9.9 eV against a measured 8.9 (Afanas'ev and Stesmans, 2000).", "The quick quench leaves defects in some films, such as molecules of water, or silicon with under four anions."], "this_stack": {"electron_barrier_ev": 2.124, "hole_barrier_ev": 4.141, "r2scan_gap_at_one_k_point_ev": 2.447}, "mean_of_all_stacks": {"electron_barrier_ev": 2.983, "hole_barrier_ev": 3.281, "percent_with_a_gap": 100.0}, "partly_crystallised": false, "strongest_bragg_peak_of_the_cations": 0.192, "closest_pair_across_without_hydrogen": {"atoms": "S–O", "angstrom": 2.89}, "hydrogens_on_no_anion": 0, "oxygens_with_two_or_more_hydrogens": 0, "silicons_with_under_four_anions": 0, "quench_ps": 15.0, "structure_from_learned_potential": {"lattice_angstrom": [[10.97, 0.0, 0.0], [-5.485, 9.5, 0.0], [0.0, 0.0, 25.682]], "sites_fractional": [["W", 0.1873, 0.6664, 0.0583], ["S", 0.8536, 0.3324, 0.9964], ["S", 0.8548, 0.3332, 0.1174], ["W", 0.3529, 0.9989, 0.058], ["S", 0.0213, 0.6668, 0.997], ["S", 0.0193, 0.6653, 0.1186], ["W", 0.1865, 0.1655, 0.0584], ["S", 0.853, 0.8321, 0.9974], ["S", 0.8538, 0.8329, 0.1193], ["W", 0.3526, 0.4986, 0.059], ["S", 0.0204, 0.1653, 0.9971], ["S", 0.0199, 0.1665, 0.1189], ["W", 0.5201, 0.8337, 0.0589], ["S", 0.1881, 0.5, 0.9976], ["S", 0.1858, 0.4994, 0.1192], ["W", 0.5203, 0.3324, 0.0581], ["S", 0.1868, 0.9996, 0.9972], ["S", 0.187, 0.9994, 0.1192], ["W", 0.688, 0.6663, 0.0586], ["S", 0.3536, 0.3333, 0.9978], ["S", 0.3542, 0.3324, 0.1193], ["W", 0.8535, 0.9991, 0.0582], ["S", 0.5198, 0.666, 0.9994], ["S", 0.5207, 0.666, 0.1196], ["W", 0.687, 0.1659, 0.0577], ["S", 0.3539, 0.8323, 0.9975], ["S", 0.3531, 0.8333, 0.1194], ["W", 0.8543, 0.4993, 0.0572], ["S", 0.52, 0.1661, 0.9971], ["S", 0.5204, 0.1658, 0.1183], ["W", 0.0204, 0.8332, 0.0582], ["S", 0.6863, 0.4997, 0.9971], ["S", 0.6891, 0.4991, 0.1178], ["W", 0.0207, 0.3324, 0.0575], ["S", 0.6864, 0.9986, 0.9972], ["S", 0.6874, 0.0012, 0.1191], ["O", 0.6674, 0.5325, 0.6093], ["Be", 0.5215, 0.5393, 0.701], ["O", 0.767, 0.956, 0.5559], ["O", 0.9885, 0.4879, 0.5886], ["Be", 0.6433, 0.4117, 0.6471], ["O", 0.1179, 0.2789, 0.4046], ["O", 0.8189, 0.81, 0.6254], ["Be", 0.5898, 0.5735, 0.5691], ["O", 0.157, 0.7715, 0.6022], ["Be", 0.6582, 0.2684, 0.3919], ["O", 0.3393, 0.0415, 0.6151], ["Be", 0.9935, 0.214, 0.5942], ["O", 0.1702, 0.5768, 0.6593], ["Be", 0.3842, 0.3511, 0.5212], ["O", 0.3588, 0.4528, 0.708], ["Be", 0.3385, 0.626, 0.3162], ["O", 0.3538, 0.4891, 0.8071], ["Be", 0.0829, 0.8024, 0.5431], ["Be", 0.4085, 0.6042, 0.5728], ["O", 0.0106, 0.0139, 0.3865], ["Be", 0.9991, 0.6448, 0.6013], ["O", 0.8544, 0.2134, 0.5983], ["O", 0.9805, 0.1843, 0.7938], ["Be", 0.8483, 0.0226, 0.804], ["Si", 0.6073, 0.3431, 0.2478], ["Be", 0.7174, 0.8147, 0.7278], ["O", 0.5611, 0.7097, 0.5886], ["Be", 0.3801, 0.1673, 0.6589], ["O", 0.4138, 0.8151, 0.6548], ["Si", 0.1401, 0.5, 0.6029], ["O", 0.0081, 0.7595, 0.7941], ["Si", 0.2276, 0.3353, 0.3551], ["O", 0.6517, 0.263, 0.7503], ["Si", 0.0974, 0.1319, 0.4314], ["O", 0.49, 0.6521, 0.338], ["O", 0.4733, 0.6389, 0.4449], ["O", 0.7615, 0.144, 0.2709], ["O", 0.5213, 0.8478, 0.5109], ["Be", 0.7811, 0.5849, 0.4059], ["O", 0.9194, 0.6592, 0.6531], ["Be", 0.8204, 0.0454, 0.2796], ["O", 0.0124, 0.5443, 0.8379], ["O", 0.6745, 0.9262, 0.3162], ["Be", 0.247, 0.3091, 0.6885], ["Be", 0.7329, 0.2487, 0.7011], ["Si", 0.2225, 0.7177, 0.3932], ["Be", 0.5104, 0.5869, 0.3894], ["Be", 0.3566, 0.3514, 0.8094], ["O", 0.6988, 0.9527, 0.65], ["O", 0.5176, 0.5923, 0.8843], ["O", 0.4842, 0.7665, 0.8188], ["Be", 0.0349, 0.7323, 0.4473], ["O", 0.4079, 0.4602, 0.5666], ["O", 0.0858, 0.9106, 0.311], ["Be", 0.6635, 0.7926, 0.6367], ["O", 0.0846, 0.9457, 0.6626], ["Be", 0.8159, 0.6664, 0.6087], ["Be", 0.6078, 0.9203, 0.8033], ["Be", 0.43, 0.7238, 0.6959], ["O", 0.1971, 0.1992, 0.3208], ["O", 0.701, 0.4088, 0.2993], ["O", 0.4697, 0.3958, 0.4736], ["Be", 0.1747, 0.9237, 0.6191], ["O", 0.4283, 0.7427, 0.2644], ["O", 0.3832, 0.9979, 0.5175], ["O", 0.9677, 0.4658, 0.3183], ["O", 0.7283, 0.0078, 0.8436], ["O", 0.2796, 0.2088, 0.5461], ["O", 0.2604, 0.1624, 0.4338], ["O", 0.4875, 0.9735, 0.7805], ["O", 0.3833, 0.1226, 0.7214], ["O", 0.7092, 0.32, 0.2073], ["O", 0.8544, 0.208, 0.7115], ["Be", 0.5761, 0.5799, 0.4637], ["Be", 0.1659, 0.6341, 0.853], ["O", 0.2153, 0.4612, 0.3261], ["Be", 0.3664, 0.7874, 0.787], ["O", 0.5749, 0.4656, 0.2251], ["O", 0.4586, 0.2035, 0.2546], ["O", 0.772, 0.5133, 0.7927], ["Si", 0.4063, 0.617, 0.8514], ["O", 0.6137, 0.467, 0.7084], ["O", 0.2875, 0.7351, 0.3352], ["O", 0.1375, 0.7789, 0.4922], ["Si", 0.6335, 0.3976, 0.7627], ["Be", 0.3624, 0.8388, 0.2857], ["Si", 0.5737, 0.7662, 0.292], ["O", 0.4858, 0.9996, 0.301], ["Be", 0.5154, 0.1028, 0.7343], ["O", 0.5751, 0.0381, 0.5881], ["O", 0.7934, 0.3853, 0.6615], ["O", 0.2809, 0.9026, 0.2519], ["O", 0.1311, 0.554, 0.4044], ["Be", 0.4523, 0.7593, 0.4603], ["O", 0.8798, 0.6637, 0.4545], ["O", 0.1183, 0.7855, 0.3943], ["O", 0.8778, 0.6482, 0.3469], ["O", 0.9537, 0.9636, 0.8107], ["Si", 0.0064, 0.2563, 0.7373], ["O", 0.3881, 0.3992, 0.3792], ["Be", 0.2997, 0.0561, 0.5526], ["Si", 0.4158, 0.2958, 0.4209], ["Be", 0.0843, 0.4763, 0.352], ["Si", 0.9455, 0.5926, 0.7931], ["O", 0.1218, 0.4214, 0.7433], ["Be", 0.9321, 0.8168, 0.6734], ["O", 0.535, 0.2601, 0.6338], ["O", 0.1322, 0.9576, 0.5568], ["O", 0.2473, 0.7822, 0.8224], ["Be", 0.2714, 0.7361, 0.6244], ["Be", 0.6313, 0.8222, 0.5401], ["Be", 0.1028, 0.0935, 0.6524], ["O", 0.0157, 0.0867, 0.5977], ["Be", 0.4035, 0.0538, 0.2679], ["Be", 0.8607, 0.3512, 0.6128], ["O", 0.484, 0.3319, 0.7942], ["O", 0.1397, 0.3522, 0.5981], ["O", 0.686, 0.1539, 0.3706], ["Be", 0.075, 0.1134, 0.8038], ["Be", 0.8993, 0.5364, 0.6859], ["Be", 0.8741, 0.9439, 0.59], ["O", 0.2757, 0.2307, 0.6458], ["Be", 0.495, 0.9613, 0.5354], ["O", 0.9492, 0.0411, 0.2837], ["O", 0.7766, 0.4272, 0.3945], ["O", 0.8493, 0.8042, 0.7266], ["O", 0.6024, 0.08, 0.6901], ["Si", 0.8397, 0.485, 0.3362], ["O", 0.2363, 0.1976, 0.7974], ["O", 0.6771, 0.7411, 0.2553], ["Be", 0.0225, 0.7843, 0.3475], ["O", 0.917, 0.6868, 0.5577], ["O", 0.0873, 0.1985, 0.6993], ["Be", 0.7337, 0.0533, 0.5921], ["O", 0.511, 0.2365, 0.4025], ["O", 0.5744, 0.7053, 0.6957], ["Be", 0.8191, 0.6591, 0.5074], ["O", 0.3161, 0.6665, 0.7413], ["Be", 0.7269, 0.0408, 0.7038], ["Be", 0.1089, 0.084, 0.539], ["Be", 0.2916, 0.5055, 0.7525], ["O", 0.0362, 0.0939, 0.4892], ["Si", 0.6488, 0.0698, 0.3181], ["O", 0.6413, 0.5826, 0.409], ["O", 0.27, 0.6005, 0.8794], ["Be", 0.5517, 0.9578, 0.6463], ["Be", 0.2839, 0.3097, 0.5928], ["Be", 0.2922, 0.8737, 0.4801], ["Be", 0.9381, 0.8412, 0.7775], ["Be", 0.3533, 0.1874, 0.7672], ["O", 0.2798, 0.6234, 0.5748], ["Be", 0.1389, 0.5637, 0.7197], ["O", 0.3473, 0.8072, 0.4369], ["O", 0.6693, 0.6406, 0.5158], ["O", 0.7174, 0.9443, 0.7546], ["Si", 0.0578, 0.0381, 0.3236], ["O", 0.9904, 0.5576, 0.7345], ["Be", 0.5027, 0.1222, 0.6093], ["H", 0.7496, 0.2684, 0.2245], ["H", 0.19, 0.8871, 0.2647], ["H", 0.6484, 0.6452, 0.2443], ["H", 0.4809, 0.4261, 0.2116], ["H", 0.7266, 0.9961, 0.8806], ["H", 0.5317, 0.6194, 0.9207], ["H", 0.4512, 0.9933, 0.8117], ["H", 0.1749, 0.802, 0.8087]]}, "structure_after_r2scan": {"lattice_angstrom": [[10.97, 0.0, 0.0], [-5.485, 9.5, 0.0], [0.0, 0.0, 25.682]], "sites_fractional": [["W", 0.2603, 0.6651, 0.0543], ["S", 0.927, 0.3319, 0.9929], ["S", 0.9267, 0.3322, 0.1153], ["W", 0.4263, 0.9983, 0.0537], ["S", 0.094, 0.6652, 0.9929], ["S", 0.0933, 0.6653, 0.1152], ["W", 0.2595, 0.1647, 0.0539], ["S", 0.927, 0.8322, 0.993], ["S", 0.9276, 0.8324, 0.1156], ["W", 0.4261, 0.4982, 0.0549], ["S", 0.0929, 0.1652, 0.993], ["S", 0.0933, 0.1649, 0.1154], ["W", 0.593, 0.8332, 0.0548], ["S", 0.2604, 0.4979, 0.9937], ["S", 0.2595, 0.4984, 0.1159], ["W", 0.594, 0.3322, 0.0542], ["S", 0.2596, 0.9985, 0.9926], ["S", 0.2601, 0.9985, 0.1151], ["W", 0.7616, 0.6658, 0.0544], ["S", 0.4268, 0.3325, 0.9932], ["S", 0.4258, 0.3304, 0.115], ["W", 0.9267, 0.9985, 0.0542], ["S", 0.5942, 0.6665, 0.9951], ["S", 0.5941, 0.666, 0.1157], ["W", 0.76, 0.1658, 0.0542], ["S", 0.4267, 0.8313, 0.9929], ["S", 0.426, 0.8326, 0.1156], ["W", 0.9268, 0.4985, 0.054], ["S", 0.5936, 0.1657, 0.9928], ["S", 0.592, 0.1639, 0.1148], ["W", 0.0935, 0.8321, 0.054], ["S", 0.7603, 0.499, 0.9928], ["S", 0.7613, 0.4996, 0.1148], ["W", 0.0932, 0.3318, 0.0543], ["S", 0.7596, 0.9987, 0.9932], ["S", 0.7605, 0.9996, 0.1156], ["O", 0.6477, 0.5336, 0.6118], ["Be", 0.5008, 0.5387, 0.7024], ["O", 0.7472, 0.9584, 0.5575], ["O", 0.9696, 0.4885, 0.5904], ["Be", 0.6235, 0.4123, 0.6492], ["O", 0.1022, 0.2767, 0.4033], ["O", 0.7995, 0.8106, 0.6264], ["Be", 0.5716, 0.5715, 0.5698], ["O", 0.1392, 0.7724, 0.6039], ["Be", 0.6429, 0.2666, 0.3918], ["O", 0.3195, 0.0423, 0.6166], ["Be", 0.9742, 0.2143, 0.5955], ["O", 0.1504, 0.5753, 0.661], ["Be", 0.3657, 0.3501, 0.522], ["O", 0.3379, 0.4535, 0.7088], ["Be", 0.3273, 0.6277, 0.3161], ["O", 0.3319, 0.4882, 0.8081], ["Be", 0.0644, 0.8028, 0.5432], ["Be", 0.3896, 0.6042, 0.5729], ["O", 0.9961, 0.0114, 0.3855], ["Be", 0.9815, 0.6457, 0.6029], ["O", 0.8358, 0.2145, 0.6006], ["O", 0.9592, 0.1837, 0.7958], ["Be", 0.8274, 0.0227, 0.8064], ["Si", 0.6204, 0.347, 0.2425], ["Be", 0.6966, 0.8148, 0.7293], ["O", 0.5431, 0.7102, 0.5885], ["Be", 0.3596, 0.1679, 0.6607], ["O", 0.3946, 0.8145, 0.6563], ["Si", 0.121, 0.4996, 0.6044], ["O", 0.9876, 0.7596, 0.7957], ["Si", 0.2145, 0.3336, 0.3544], ["O", 0.6311, 0.2631, 0.7521], ["Si", 0.0808, 0.1296, 0.4304], ["O", 0.4773, 0.654, 0.3398], ["O", 0.4596, 0.6408, 0.447], ["O", 0.7558, 0.146, 0.2725], ["O", 0.4989, 0.8489, 0.5128], ["Be", 0.7654, 0.5821, 0.4062], ["O", 0.9006, 0.66, 0.6546], ["Be", 0.8096, 0.0433, 0.2805], ["O", 0.9907, 0.5438, 0.8402], ["O", 0.6637, 0.9264, 0.3166], ["Be", 0.2253, 0.3096, 0.6895], ["Be", 0.7128, 0.2494, 0.703], ["Si", 0.211, 0.7198, 0.3928], ["Be", 0.4977, 0.59, 0.3911], ["Be", 0.3361, 0.3514, 0.8123], ["O", 0.6786, 0.9523, 0.6519], ["O", 0.495, 0.5842, 0.8837], ["O", 0.4627, 0.765, 0.8207], ["Be", 0.0199, 0.7314, 0.4474], ["O", 0.389, 0.46, 0.5674], ["O", 0.0765, 0.9089, 0.3109], ["Be", 0.6435, 0.7919, 0.6376], ["O", 0.0649, 0.9458, 0.6639], ["Be", 0.7971, 0.6667, 0.6097], ["Be", 0.5858, 0.9194, 0.8056], ["Be", 0.4092, 0.7226, 0.6977], ["O", 0.185, 0.1973, 0.3204], ["O", 0.6892, 0.3971, 0.2997], ["O", 0.4499, 0.3926, 0.4742], ["Be", 0.155, 0.9237, 0.6204], ["O", 0.4195, 0.7435, 0.2652], ["O", 0.3651, 0.0016, 0.518], ["O", 0.9572, 0.4646, 0.3207], ["O", 0.707, 0.0063, 0.8453], ["O", 0.2605, 0.2086, 0.5473], ["O", 0.2433, 0.1588, 0.4339], ["O", 0.4664, 0.9737, 0.7826], ["O", 0.3633, 0.1249, 0.723], ["O", 0.7397, 0.3392, 0.2069], ["O", 0.8329, 0.2074, 0.7137], ["Be", 0.5603, 0.5774, 0.4648], ["Be", 0.144, 0.6334, 0.8561], ["O", 0.2046, 0.4616, 0.3261], ["Be", 0.3438, 0.7851, 0.7897], ["O", 0.5958, 0.4752, 0.2205], ["O", 0.4715, 0.2044, 0.2423], ["O", 0.7515, 0.5131, 0.7949], ["Si", 0.3849, 0.6146, 0.8533], ["O", 0.5928, 0.4665, 0.7106], ["O", 0.2747, 0.7373, 0.3346], ["O", 0.1222, 0.7813, 0.4928], ["Si", 0.6129, 0.3974, 0.765], ["Be", 0.3542, 0.842, 0.2852], ["Si", 0.5637, 0.7653, 0.2932], ["O", 0.4778, 0.0031, 0.3001], ["Be", 0.4942, 0.1025, 0.7361], ["O", 0.5554, 0.0393, 0.5898], ["O", 0.7742, 0.3861, 0.6635], ["O", 0.2779, 0.9049, 0.2481], ["O", 0.1259, 0.5565, 0.4053], ["Be", 0.4345, 0.7594, 0.4617], ["O", 0.8646, 0.6603, 0.4552], ["O", 0.1026, 0.7824, 0.3944], ["O", 0.8635, 0.6453, 0.3464], ["O", 0.9325, 0.9633, 0.8127], ["Si", 0.9853, 0.2556, 0.7393], ["O", 0.3732, 0.3964, 0.3798], ["Be", 0.2805, 0.0565, 0.5534], ["Si", 0.3991, 0.2925, 0.4214], ["Be", 0.0756, 0.4767, 0.3533], ["Si", 0.9253, 0.5927, 0.7953], ["O", 0.1006, 0.4208, 0.7452], ["Be", 0.9124, 0.8171, 0.675], ["O", 0.5152, 0.2609, 0.6357], ["O", 0.1125, 0.9573, 0.558], ["O", 0.2264, 0.7814, 0.8253], ["Be", 0.2531, 0.7364, 0.6256], ["Be", 0.6093, 0.8284, 0.5423], ["Be", 0.0819, 0.0929, 0.6534], ["O", 0.9958, 0.0869, 0.5991], ["Be", 0.4055, 0.0568, 0.261], ["Be", 0.8414, 0.3523, 0.6145], ["O", 0.4634, 0.3316, 0.7966], ["O", 0.1207, 0.3519, 0.5995], ["O", 0.6734, 0.1527, 0.3717], ["Be", 0.0541, 0.1137, 0.8066], ["Be", 0.8796, 0.5372, 0.6877], ["Be", 0.8549, 0.9442, 0.5907], ["O", 0.2553, 0.231, 0.6472], ["Be", 0.4764, 0.9656, 0.5363], ["O", 0.9375, 0.0367, 0.2827], ["O", 0.7612, 0.4254, 0.395], ["O", 0.8293, 0.8051, 0.7282], ["O", 0.581, 0.0797, 0.6917], ["Si", 0.8269, 0.4817, 0.3367], ["O", 0.2152, 0.1975, 0.7996], ["O", 0.6682, 0.7387, 0.2581], ["Be", 0.0092, 0.7813, 0.3464], ["O", 0.8994, 0.6861, 0.5589], ["O", 0.0662, 0.1982, 0.7009], ["Be", 0.7148, 0.0557, 0.5938], ["O", 0.496, 0.2334, 0.4049], ["O", 0.554, 0.7046, 0.6971], ["Be", 0.802, 0.6533, 0.508], ["O", 0.2951, 0.6669, 0.7431], ["Be", 0.7055, 0.0402, 0.7058], ["Be", 0.0913, 0.084, 0.5384], ["Be", 0.2704, 0.505, 0.754], ["O", 0.0198, 0.0934, 0.4885], ["Si", 0.6398, 0.0714, 0.3184], ["O", 0.6265, 0.582, 0.4101], ["O", 0.248, 0.5974, 0.8806], ["Be", 0.5318, 0.9576, 0.6478], ["Be", 0.2645, 0.3091, 0.5938], ["Be", 0.2767, 0.8775, 0.4798], ["Be", 0.9176, 0.8415, 0.7795], ["Be", 0.3328, 0.188, 0.7695], ["O", 0.261, 0.6235, 0.5765], ["Be", 0.1177, 0.5632, 0.7214], ["O", 0.3331, 0.8107, 0.4372], ["O", 0.6519, 0.6294, 0.517], ["O", 0.6953, 0.9432, 0.7564], ["Si", 0.0462, 0.035, 0.3228], ["O", 0.9705, 0.5583, 0.7365], ["Be", 0.4832, 0.1234, 0.611], ["H", 0.7715, 0.2813, 0.225], ["H", 0.1866, 0.8905, 0.259], ["H", 0.6456, 0.6452, 0.2458], ["H", 0.5064, 0.4391, 0.2032], ["H", 0.7081, 0.0058, 0.8826], ["H", 0.5356, 0.6242, 0.9174], ["H", 0.4311, 0.9945, 0.814], ["H", 0.1553, 0.8032, 0.8118]]}, "definitions": "The barrier for holes is the channel's valence edge less the insulator's, and that for electrons is the insulator's conduction edge less the channel's. By our own rule, the glass's valence edge passes over one filled level for every 20 anions, which in oxides usually puts it 0.2 to 0.7 eV under the highest, and with nitrogen can put it further. Its conduction edge passes over up to as many empty levels that are spread over fewer than ten atoms.", "run_times": ["r²SCAN and HSE06 on the channel in our DFT code, 2 runs (3 to 12 atoms): 22 to 28 s each on 16 vCPUs (AMD EPYC, Intel Xeon).", "melt, quench and vibrations of the glass with PET-MAD, 6 runs (143 atoms): 2,353 to 3,556 s each on 4 vCPUs (AMD EPYC).", "r²SCAN relaxation of the glass in our DFT code, 6 runs (143 atoms): 131 to 321 s each on 16 vCPUs (AMD EPYC, Intel Xeon).", "levels of the glass in our DFT code, once with HSE06 and twice with dielectric-dependent PBE0, 6 runs (143 atoms): 154 to 404 s each on 16 vCPUs (AMD EPYC, Intel Xeon).", "melt and quench of the film with PET-MAD, 16 runs (166 atoms): 2,643 to 6,066 s each on 4 vCPUs (AMD EPYC).", "relaxation of the sheet on the film with PET-MAD and D3, 16 runs (202 atoms): 219 to 972 s each on 4 vCPUs (AMD EPYC, Intel Xeon).", "r²SCAN+rVV10 relaxation of the stack in our DFT code, 16 runs (202 atoms): 45 to 207 s each on 16 vCPUs (AMD EPYC, Intel Xeon)."]}